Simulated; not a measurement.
{"material": "amorphous SiO₂/largely crystalline HfO₂ with an oxide layer of 50% Dy and 50% Nb", "family": "dipole layers between amorphous silica and largely crystalline hafnia", "design": {"dopant": "Dy", "codopant": "Nb", "share": 50}, "added_cations_1e14_per_cm2": {"Dy": 3.63, "Nb": 3.63}, "method": "Learned potentials made this structure. NEP89 quenched the two films, and PET-MAD relaxed them, and then, with every mass set to 25 u, melted the middle of the stack at 5000 K, held it at 3200 K for 4.5 ps, cooled it to 1400 K in 9 ps and then to 100 K, and relaxed it. r²SCAN in our DFT code at 500 eV (PAW, Γ point, dipole correction) then relaxed it for up to 12 steps, towards 0.12 eV/Å. Atoms tagged 0 stayed where the potentials put them, and those tagged 2 moved as one body. The undoped stacks' and crystalline oxides' values were calculated beforehand in our DFT code, with the same PAW files. A threshold shift is the vacuum step of a blank, which is the same stack with a layer of HfO₂, less this stack's. The learned potential is poor for open 4f shells, so it melted Y in place of Dy, and only the DFT relaxation tells the two apart. There Dy is trivalent, with its 4f electrons held in the core, so their levels are left out of the gap.", "check_against_measurements": "This method missed its check: for six elements, differences between mean shifts were 0.32 V off, where 0.25 was allowed and predicting no change gives 0.44. That supports a large change's direction, and not its size. The other quantities are unchecked. Measured with Dy alone, in other stacks: about −0.25 V from a 1 nm cap, of which an unknown share reached the interface (Van Elshocht et al., Journal of Vacuum Science and Technology B 27, 209, 2009). No measured shift was compared for Nb.", "limits": "There is no silicon channel, gate metal or fixed charge, and the layer was put at the interface by hand. The potentials have no explicit long-range electrostatics. PET-MAD's energies favour large dipoles more than r²SCAN's do, so it probably exaggerates differences between layers. The slab's free faces can set its gap. The melt's height is fixed by an assumed volume for each oxide, which the added thickness mostly repeats.", "note": "This is one small glass. Its step scatters from glass to glass by 0.6 to 1.2 V, depending on the layer, so only the mean of many is a prediction. A state's shares are as our DFT code divides it among the atoms, and another division would give other shares.", "caution": "Some of these results are doubtful; see the notes after them.", "zero_of_the_shifts": "The blank only adds HfO₂ to HfO₂, which should shift nothing, yet its vacuum step lies 0.26 ± 0.05 V from that of the stack with no layer, for an unknown cause. So the zero of these shifts is unsure by about that much, and those from the blank were mostly more negative than the measured ones.", "threshold_shift_of_all_cells_V": {"mean": -0.308, "standard_error": 0.074, "cells": 126, "mean_from_the_stack_with_no_layer": -0.041}, "r2SCAN": {"vacuum_step_hafnia_less_silica_eV": -1.458, "slab_gap_eV": 3.133, "highest_filled_state_shares": {"O": 0.95, "Si": 0.04, "Hf": 0.0, "Nb": 0.0, "Dy": 0.01}, "lowest_empty_state_shares": {"O": 0.34, "Si": 0.0, "Hf": 0.08, "Nb": 0.57, "Dy": 0.01}, "threshold_shift_V": -0.237, "largest_force_left_eV_per_angstrom": 0.653, "dopants": {"Dy": {"effective_coordination_number": 4.86, "oxygen_bond_angstrom": 2.258, "share_of_its_oxygens_on_Si": 0.4, "share_of_its_oxygens_on_Hf": 0.27}, "Nb": {"effective_coordination_number": 4.45, "oxygen_bond_angstrom": 1.905, "share_of_its_oxygens_on_Si": 0.11, "share_of_its_oxygens_on_Hf": 0.67}}, "Si_O_Si_bridges": 44, "oxygens_on_one_Si": 8, "O_O_bonds": 0}, "structure_from_the_learned_potentials": {"cell_angstrom": [10.5, 10.5, 30.0], "elements": "O O O O O Si Si O O O O O O O Si O O Si O O O Si Si Si Si O O Si O O O Si O Si O O O O O O O Si O O O Si O Si O O Si Si O O Si O Si O O Si Si O O O Si O Si O O Si O Si O O O O Hf Hf O Hf Hf O O O O O O O O Hf O O Hf Hf O Hf O Hf Hf O O O Hf O Hf Hf O Hf O Hf O O O O Hf O Hf Hf O Hf O Hf O Hf O O O O O O O O O O O O O O O Hf Hf Hf O O Nb O O O Dy O O O O O O Nb O O Nb Dy Dy O O O Nb O Dy O", "tags": "000100001100000111100001011101001111100100100110101111101101001110011110211212212211111222212122211111211222112122121222111211122212112221212112111111111111111111111111", "positions_angstrom": [[8.595, 2.858, 5.441], [7.49, 2.323, 7.752], [4.572, 2.184, 8.036], [5.434, 6.584, 11.485], [8.938, 7.068, 8.693], [7.246, 3.088, 6.342], [4.482, 1.883, 6.447], [7.182, 4.684, 6.625], [7.84, 2.894, 12.144], [5.079, 0.026, 9.443], [0.291, 10.341, 8.106], [3.583, 8.041, 5.989], [9.866, 8.601, 6.4], [5.073, 6.066, 6.554], [10.054, 2.414, 6.044], [10.152, 4.419, 11.788], [1.227, 6.483, 12.638], [4.92, 1.61, 9.492], [3.649, 2.054, 10.376], [5.875, 2.416, 5.762], [7.478, 7.368, 6.591], [3.532, 6.531, 6.593], [8.811, 2.454, 8.674], [5.976, 7.072, 10.077], [6.568, 6.095, 7.128], [8.725, 3.683, 9.72], [2.97, 9.572, 10.774], [1.61, 1.993, 12.979], [2.935, 6.519, 8.114], [3.39, 4.685, 10.136], [10.207, 0.818, 5.706], [3.209, 9.513, 6.577], [2.227, 3.258, 12.099], [1.251, 7.739, 13.732], [2.382, 8.802, 13.228], [2.821, 0.861, 12.883], [9.038, 1.139, 9.602], [2.65, 5.409, 5.78], [6.499, 6.269, 8.749], [6.235, 2.122, 10.293], [4.184, 0.282, 6.202], [2.167, 3.931, 6.321], [1.098, 5.792, 9.97], [8.343, 9.506, 8.218], [10.048, 2.59, 7.654], [8.926, 7.753, 10.172], [4.989, 3.543, 12.046], [9.527, 10.202, 9.116], [7.676, 5.318, 11.632], [0.786, 3.398, 5.617], [3.561, 3.455, 11.2], [3.191, 9.865, 12.36], [9.731, 9.173, 10.329], [4.856, 8.03, 9.47], [0.371, 5.842, 11.44], [2.064, 4.099, 7.955], [3.984, 9.35, 9.533], [4.804, 0.081, 14.908], [1.741, 9.798, 5.982], [8.609, 4.09, 11.307], [8.673, 8.107, 7.424], [3.147, 9.31, 8.179], [9.635, 6.905, 11.314], [4.806, 9.594, 12.554], [5.781, 10.381, 13.582], [3.262, 2.797, 5.916], [2.335, 5.307, 9.026], [7.357, 7.962, 10.582], [6.1, 1.338, 12.977], [6.274, 2.52, 11.879], [7.158, 9.546, 13.858], [0.245, 10.005, 6.516], [3.981, 2.717, 24.492], [2.184, 1.13, 18.934], [1.391, 2.754, 14.427], [1.54, 2.716, 24.553], [8.988, 0.858, 20.441], [2.689, 4.465, 24.127], [9.189, 7.965, 22.538], [1.22, 9.796, 18.741], [0.1, 6.215, 23.028], [9.23, 9.72, 24.488], [5.094, 0.998, 18.967], [5.852, 9.56, 17.233], [2.581, 2.712, 20.778], [5.029, 9.724, 20.9], [5.112, 2.723, 20.841], [9.229, 2.72, 24.491], [6.788, 2.717, 24.545], [2.688, 0.965, 24.126], [6.469, 0.968, 22.727], [7.573, 4.451, 18.918], [7.935, 4.467, 24.12], [3.728, 4.387, 20.451], [1.539, 9.714, 24.551], [0.102, 2.717, 23.022], [9.192, 0.974, 22.535], [1.113, 2.824, 19.21], [3.68, 0.982, 20.395], [7.812, 9.715, 20.804], [10.349, 4.591, 19.013], [2.505, 9.721, 17.125], [2.688, 7.964, 24.128], [2.626, 9.458, 20.132], [1.202, 6.14, 19.199], [5.35, 6.218, 23.018], [6.464, 4.468, 22.728], [7.936, 7.966, 24.12], [1.426, 4.834, 16.428], [6.465, 2.641, 19.129], [3.941, 0.968, 22.541], [5.087, 6.089, 20.892], [6.788, 6.218, 24.544], [3.982, 9.72, 24.498], [9.131, 8.088, 20.306], [3.94, 7.971, 22.541], [3.816, 7.852, 20.453], [7.938, 0.968, 24.118], [1.217, 0.966, 22.737], [0.104, 9.715, 23.022], [10.306, 6.298, 20.87], [8.96, 4.515, 20.422], [0.032, 2.593, 17.344], [5.351, 2.717, 23.019], [7.859, 2.653, 20.591], [8.702, 10.136, 16.271], [10.087, 0.6, 18.644], [1.215, 4.468, 22.741], [1.541, 6.215, 24.559], [3.984, 6.218, 24.495], [10.401, 9.751, 20.817], [6.789, 9.718, 24.546], [4.624, 5.004, 15.904], [2.774, 6.952, 18.14], [9.186, 4.473, 22.536], [3.937, 4.471, 22.538], [9.23, 6.216, 24.5], [10.348, 2.65, 20.795], [1.217, 7.962, 22.739], [6.392, 9.709, 19.289], [5.35, 9.718, 23.022], [3.058, 6.104, 16.297], [7.798, 6.357, 20.454], [6.466, 7.968, 22.729], [0.217, 3.622, 15.678], [2.545, 6.246, 20.698], [9.416, 1.82, 15.27], [7.361, 2.576, 17.065], [6.782, 4.808, 15.943], [1.838, 7.086, 15.074], [0.216, 7.969, 18.855], [7.633, 0.862, 18.823], [6.705, 6.404, 17.425], [5.155, 4.457, 18.923], [9.194, 4.525, 15.38], [8.877, 1.356, 17.016], [10.361, 8.569, 13.913], [5.368, 7.845, 19.179], [4.198, 9.494, 16.331], [7.094, 6.997, 12.747], [7.466, 8.239, 16.364], [7.222, 6.637, 14.86], [4.334, 7.817, 15.78], [0.247, 1.19, 12.698], [6.342, 6.023, 19.216], [7.963, 8.448, 18.637], [9.404, 0.012, 13.909], [2.361, 4.366, 18.921]]}, "structure_after_r2SCAN": {"cell_angstrom": [10.5, 10.5, 30.0], "elements": "O O O O O Si Si O O O O O O O Si O O Si O O O Si Si Si Si O O Si O O O Si O Si O O O O O O O Si O O O Si O Si O O Si Si O O Si O Si O O Si Si O O O Si O Si O O Si O Si O O O O Hf Hf O Hf Hf O O O O O O O O Hf O O Hf Hf O Hf O Hf Hf O O O Hf O Hf Hf O Hf O Hf O O O O Hf O Hf Hf O Hf O Hf O Hf O O O O O O O O O O O O O O O Hf Hf Hf O O Nb O O O Dy O O O O O O Nb O O Nb Dy Dy O O O Nb O Dy O", "tags": "000100001100000111100001011101001111100100100110101111101101001110011110211212212211111222212122211111211222112122121222111211122212112221212112111111111111111111111111", "positions_angstrom": [[8.595, 2.858, 5.441], [7.49, 2.323, 7.752], [4.572, 2.184, 8.036], [5.259, 6.568, 11.362], [8.938, 7.068, 8.693], [7.246, 3.088, 6.342], [4.482, 1.883, 6.447], [7.182, 4.684, 6.625], [7.673, 3.202, 12.293], [5.178, 0.02, 9.412], [0.291, 10.341, 8.106], [3.583, 8.041, 5.989], [9.866, 8.601, 6.4], [5.073, 6.066, 6.554], [10.054, 2.414, 6.044], [10.042, 4.453, 11.754], [1.558, 6.128, 12.411], [4.985, 1.597, 9.457], [3.69, 1.987, 10.316], [5.875, 2.416, 5.762], [7.478, 7.368, 6.591], [3.532, 6.531, 6.593], [8.811, 2.454, 8.674], [5.995, 7.058, 10.048], [6.568, 6.095, 7.128], [8.642, 3.67, 9.728], [3.209, 9.369, 10.782], [1.945, 1.592, 12.821], [2.935, 6.519, 8.114], [3.339, 4.651, 10.16], [10.207, 0.818, 5.706], [3.209, 9.513, 6.577], [2.212, 2.995, 11.995], [1.764, 7.166, 13.658], [2.543, 8.545, 13.155], [3.263, 0.594, 12.83], [9.043, 1.144, 9.601], [2.65, 5.409, 5.78], [6.499, 6.269, 8.749], [6.274, 2.165, 10.283], [4.184, 0.282, 6.202], [2.167, 3.931, 6.321], [1.011, 5.717, 9.843], [8.343, 9.506, 8.218], [10.048, 2.59, 7.654], [8.909, 7.717, 10.214], [4.903, 3.438, 12.068], [9.527, 10.202, 9.116], [7.616, 5.554, 11.348], [0.786, 3.398, 5.617], [3.526, 3.37, 11.139], [3.505, 9.562, 12.356], [9.662, 9.194, 10.361], [5.013, 8.05, 9.276], [0.399, 5.775, 11.35], [2.064, 4.099, 7.955], [4.107, 9.317, 9.447], [5.767, -0.359, 14.938], [1.741, 9.798, 5.982], [8.496, 4.252, 11.243], [8.673, 8.107, 7.424], [3.147, 9.31, 8.179], [9.828, 6.998, 11.324], [5.122, 9.266, 12.595], [6.265, 10.173, 13.366], [3.262, 2.797, 5.916], [2.335, 5.307, 9.026], [7.34, 7.942, 10.637], [6.249, 1.2, 12.84], [6.238, 2.512, 11.871], [7.654, 9.345, 13.234], [0.245, 10.005, 6.516], [5.276, 1.315, 23.948], [3.451, -0.236, 18.428], [1.934, 2.294, 14.317], [2.835, 1.314, 24.009], [10.232, -0.489, 19.92], [3.984, 3.064, 23.583], [10.484, 6.563, 21.994], [2.437, 8.468, 18.42], [1.396, 4.813, 22.484], [10.525, 8.319, 23.945], [6.294, -0.467, 18.343], [7.272, 8.095, 16.64], [3.834, 1.328, 20.263], [6.341, 8.347, 20.344], [6.347, 1.294, 20.295], [10.524, 1.318, 23.947], [8.083, 1.316, 24.002], [3.983, -0.437, 23.582], [7.764, -0.434, 22.184], [8.802, 3.05, 18.478], [9.23, 3.065, 23.576], [4.961, 3.02, 19.912], [2.834, 8.312, 24.007], [1.397, 1.315, 22.478], [10.487, -0.428, 21.991], [2.362, 1.402, 18.728], [4.956, -0.43, 19.87], [9.117, 8.311, 20.259], [11.535, 3.241, 18.422], [3.92, 8.338, 16.85], [3.983, 6.562, 23.584], [3.897, 8.136, 19.748], [2.468, 4.751, 18.591], [6.645, 4.816, 22.474], [7.76, 3.066, 22.185], [9.231, 6.565, 23.576], [2.418, 4.342, 16.42], [7.662, 1.285, 18.652], [5.236, -0.434, 21.997], [6.363, 4.696, 20.332], [8.084, 4.816, 24.0], [5.277, 8.318, 23.954], [10.419, 6.681, 19.781], [5.235, 6.57, 21.998], [5.078, 6.443, 19.834], [9.233, -0.434, 23.574], [2.512, -0.435, 22.193], [1.399, 8.313, 22.478], [11.596, 4.89, 20.316], [10.209, 3.163, 19.907], [1.169, 1.414, 16.853], [6.646, 1.315, 22.476], [9.117, 1.28, 20.1], [9.584, 9.155, 15.758], [11.372, -0.622, 18.165], [2.51, 3.066, 22.197], [2.836, 4.813, 24.015], [5.279, 4.816, 23.951], [11.716, 8.382, 20.257], [8.084, 8.316, 24.002], [5.518, 4.416, 15.191], [4.193, 5.836, 17.841], [10.481, 3.072, 21.992], [5.232, 3.07, 21.994], [10.525, 4.815, 23.956], [11.608, 1.296, 20.289], [2.512, 6.56, 22.196], [7.701, 8.312, 18.741], [6.645, 8.316, 22.479], [4.107, 5.555, 15.826], [9.079, 5.015, 19.858], [7.761, 6.567, 22.186], [1.13, 3.04, 15.793], [3.814, 4.826, 20.151], [10.155, 0.974, 14.874], [8.336, 1.299, 16.678], [7.652, 4.035, 14.941], [2.671, 6.418, 14.744], [1.514, 6.603, 18.318], [8.857, -0.469, 18.348], [7.995, 5.048, 16.833], [6.368, 3.091, 18.361], [10.083, 3.87, 15.404], [9.915, 0.282, 16.558], [10.797, 7.67, 14.18], [6.728, 6.47, 18.667], [5.559, 8.596, 16.012], [6.755, 7.01, 12.82], [9.227, 6.929, 15.873], [8.074, 5.978, 14.291], [5.375, 7.207, 14.832], [0.699, 0.677, 12.44], [7.6, 4.628, 18.6], [9.352, 7.104, 18.09], [9.971, -0.749, 13.511], [3.585, 2.96, 18.386]]}, "notes_on_the_results": {"known_limit": "Where our DFT code holds a lanthanide's 4f shell in the core, it uses pslibrary's PAW files with an added f projector. That projector was set by agreement with VASP, so a repeat in VASP isn't wholly independent. "}, "run_times": ["melt and quench of 2 cells with the learned potential PET-MAD, 64 runs (168 atoms): 1,987 to 5,715 s each on 4 vCPUs (AMD EPYC, Intel Xeon).", "r²SCAN relaxation in our DFT code, 127 runs (168 atoms): 121 to 622 s each on 16 vCPUs (AMD EPYC, Intel Xeon).", "HSE06 single point in our DFT code, 4 runs (168 atoms): 424 to 1,151 s each on 16 vCPUs (AMD EPYC, Intel Xeon)."]}